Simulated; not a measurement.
{"formula": "Ag3ZnAl6", "space_group": "P-3m1", "property": "plasma frequency and Fermi velocity", "method": {"name": "r²SCAN", "program": "The DFT code and BoltzTraP2 26.3.1", "known_error": "In our tests on 28 metals, its plasma frequencies missed the measured ones by 13% in the median and were mostly too high, most of all in the magnets Fe and FeSn, at 1.7 and 2.6 times the measured."}, "notes": ["BoltzTraP2 interpolated the bands from 8602 irreducible k-points. The sums over the Fermi surface are at 300 K, without spin–orbit coupling. The plasma frequency is Drude's, unscreened. All electrons are taken to have one mean free path λ, which isn't calculated. Correlations that make electrons heavier are left out."], "caution": "Some of these results are doubtful; see the notes after them.", "structure": {"cell": {"a": 2.904, "c": 22.18}, "sites": [["Ag", "1a", 0, 0, 0], ["Ag", "2c", 0, 0, 0.3008], ["Zn", "1b", 0, 0, 0.5], ["Al", "2d", "1/3", "2/3", 0.1], ["Al", "2d", "1/3", "2/3", 0.4024], ["Al", "2d", "1/3", "2/3", 0.7996]], "relaxed_in": "r²SCAN", "starting_structure": "a calculated one from the Alexandria database"}, "values": {"plasma_frequency_eV": 6.75, "rms_fermi_velocity_1e5_m_per_s": 10.2, "resistivity_times_mean_free_path_1e-16_ohm_m2": 12.0, "lowest_plasma_frequency_eV": 6.29, "highest_plasma_frequency_eV": 6.97, "resistivity_times_mean_free_path_along_best_axis_1e-16_ohm_m2": 11.5, "resistivity_times_mean_free_path_along_worst_axis_1e-16_ohm_m2": 13.3}, "ground_state": {"method": "r²SCAN", "program": "dft", "energy_above_hull_meV_per_atom": 39, "magnetic_order": "none"}, "notes_on_the_results": {"notes": ["The plasma frequency is 6.97 eV in the ab plane and 6.29 along c, with a root mean square of 6.75. On their own k-mesh, these sums have 0.27 states per eV and atom at the Fermi level.", "The resistivity times λ is 11.5 × 10⁻¹⁶ Ω m² in the ab plane and 13.3 along c, with a harmonic mean of 12.0.", "These figures aren't quite converged: between the two densest k-meshes that were used, the lowest, the middle and the highest plasma frequency differ by 0.44, 0.04 and 0.04 eV, and their root mean square by 2%."]}, "run_times": {"this_property": ["r²SCAN single point with band energies (10 atoms, 392 k-points, bands at 61 k-points): 14 s on 4 vCPUs (AMD EPYC).", "r²SCAN single point with band energies, 18 runs (10 atoms, 392 k-points): from 8 s (bands at 148 k-points) to 21 s (bands at 1,229 k-points) on 16 vCPUs (AMD EPYC), summing to 4.4 min.", "BoltzTraP2, band interpolation and Boltzmann transport, 4 runs (10 atoms, 7 bands): from 13 s (448 irreducible k-points) to 16 s (1,106 irreducible k-points) on 4 vCPUs (AMD EPYC), summing to 59 s.", "BoltzTraP2, band interpolation and Boltzmann transport, 2 runs (10 atoms, 7 bands): 56 s (3,234 irreducible k-points) and 10 min (8,602 irreducible k-points) on 32 vCPUs (AMD EPYC).", "Together these used 7.1 vCPU-hours."]}}